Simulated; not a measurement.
{"formula": "LiSrLuS3", "space_group": "C2/m", "property": "effective masses", "method": {"name": "r²SCAN without spin–orbit coupling or phonons, as the bare bands' conductivity masses, averaged over each edge's carriers at 300 K", "program": "The DFT code and BoltzTraP2 26.3.1", "known_error": "In our tests against HSE06 with spin–orbit coupling, r²SCAN's mean masses were 8% off for the electrons of 12 semiconductors and 13% off for the holes of nine, which were mostly too light."}, "notes": ["A carrier's mass is the harmonic mean over directions.", "The distance to the next band is the least at one k-point, among the states within 0.1 eV of the edge.", "Coordinates of k are in the reciprocal axes of the conventional cell.", "The remaining notes are on the crystal's structure and ground state.", "The gap in r²SCAN is typically 20 to 30% too narrow, by our tests."], "values": {"electron_mass_mₑ": 0.42, "electron_masses_by_direction_mₑ": {"along b": 0.28, "along c": 0.39, "normal to the bc plane": 0.91}, "electron_density_of_states_mass_mₑ": 0.46, "effective_density_of_conduction_states_at_300_K_per_cm3": 7.7e+18, "conduction_bottom_at": "zone-boundary point k = (1, 0, 0)", "distance_to_the_next_conduction_band_eV": 0.92, "hole_mass_mₑ": 1.1, "hole_masses_by_direction_mₑ": {"at 6° from [101]": 0.51, "at 21° from c": 1.7, "along b": 3.9}, "hole_density_of_states_mass_mₑ": 1.8, "effective_density_of_valence_states_at_300_K_per_cm3": 6.3e+19, "valence_top_at": "Γ", "distance_to_the_next_valence_band_eV": 0.1}, "structure": {"cell": {"a": 16.716, "b": 3.912, "c": 8.266, "beta": 104.1}, "sites": [["Li", "4i", 0.0036, 0, 0.701], ["Sr", "4i", 0.3651, 0, 0.9346], ["Lu", "4i", 0.3349, 0, 0.4154], ["S", "2a", 0, 0, 0], ["S", "2d", 0, 0.5, 0.5], ["S", "4i", 0.169, 0, 0.3622], ["S", "4i", 0.174, 0, 0.8074]], "relaxed_in": "r²SCAN", "starting_structure": "a calculated one from the Open Quantum Materials Database"}, "ground_state": {"method": "r²SCAN", "program": "dft", "energy_above_hull_meV_per_atom": 9, "magnetic_order": "none"}, "run_times": {"this_property": ["r²SCAN single point with band energies (12 atoms, 36 k-points, bands at 60 k-points): 9 s on 4 vCPUs (AMD EPYC).", "r²SCAN single point with band energies, 5 runs (12 atoms, 36 k-points): from 5 s (bands at 266 k-points) to 11 s (bands at 292 k-points) on 16 vCPUs, summing to 34 s.", "BoltzTraP2, band interpolation and Boltzmann transport (12 atoms, 5 bands, 702 irreducible k-points): 25 s on 4 vCPUs (Intel Xeon).", "Together these used 11 vCPU-minutes."]}}